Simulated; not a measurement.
{"formula": "La4PtGa12", "space_group": "Im-3m", "property": "Bader charges", "method": {"name": "r²SCAN, with Bader's analysis of the density", "program": "our DFT code", "known_error": "In our tests on over 100 crystals, our DFT code's and VASP's mean charges of an element differed by 0.01 e in the median, and by about 0.3 e at most, in perchlorates, where our DFT code's match a calculation with all the electrons."}, "notes": ["Sites are numbered by element in the order of the structure's list, and are given only where an element's atoms differ by 0.05 e or more.", "A Bader charge is not an oxidation state: in a salt it's usually smaller, and in an alloy it also counts how the atoms share the space.", "Our own script averages the atoms' charges, and gives any maximum of the density on a bond between two like atoms of a non-metal or metalloid to those atoms.", "Electrons between the atoms, as in an electride, count as an atom's unless the density has a maximum there.", "The values leave out spin–orbit coupling."], "structure": {"cell": {"a": 8.882}, "sites": [["La", "8c", 0.25, 0.25, 0.25], ["Pt", "2a", 0, 0, 0], ["Ga", "12d", 0.25, 0, 0.5], ["Ga", "12e", 0.2983, 0, 0]], "relaxed_in": "r²SCAN", "starting_structure": "a calculated one from the Alexandria database"}, "values": {"mean_charges_e": {"La": 1.31, "Pt": -1.2, "Ga": -0.34}, "charges_of_unlike_sites_e": {"Ga1": -0.43, "Ga2": -0.24}, "mean_basin_volumes_Å3": {"La": 21.7, "Pt": 25.7, "Ga": 19.8}}, "ground_state": {"method": "r²SCAN", "program": "our DFT code", "energy_above_hull_meV_per_atom": 101, "magnetic_order": "none"}, "run_times": {"this_property": ["Our DFT code, r²SCAN single point with Bader charges (17 atoms, 7×7×7 k-mesh): 64 s on 4 vCPUs (Intel Xeon)."]}}